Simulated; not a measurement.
{"formula": "TaAl28", "space_group": "I-43m", "property": "relaxed structure and formation energy", "method": {"name": "r²SCAN", "program": "dft", "known_error": "On alloys and other crystals with few anions or none in our tests, it missed measured formation enthalpies by 0.05 eV per atom and volumes by 1.5% on average. Its competing phases and elements may have used any of our builds. Put on one zero, their energies agreed within 0.13 meV per atom in nine of ten, but about one magnetic run in fifty ended in another state."}, "notes": ["A learned potential took the relaxation's first steps, and DFT finished it. No distortion of lower symmetry was looked for, except any that an order of spins or orbitals brings, so the crystal may be unstable against one.", "The values with spin–orbit coupling rest on a further run, with no atom moved. All the others leave it out.", "The hull is built from a list of measured and predicted phases of these elements, in the same method. Most of those were relaxed by a learned potential and then loosely by DFT, which in a few left the potential's cell as it was.", "In our tests the cohesive energies of 22 transition metals missed by 0.4 eV per atom on average, and a compound carries its elements' errors in proportion.", "The states at the Fermi level are averaged over about 0.1 eV.", "A label such as Al1 counts that element's sites, in the structure's order.", "The formation energy is relative to bcc Ta and fcc Al.", "Our list of phases has no other structure of this formula, so none was compared."], "structure": {"cell": {"a": 9.796}, "sites": [["Ta", "2a", 0, 0, 0], ["Al", "8c", 0.1701, 0.1701, 0.1701], ["Al", "24g", 0.0927, 0.0927, 0.717], ["Al", "24g", 0.1391, 0.1391, 0.4503]], "relaxed_in": "r²SCAN", "before_relaxation": {"source": "a calculated one from the Open Quantum Materials Database", "space_group": "I-43m", "cell": {"a": 9.904}, "sites": [["Ta", "2a", 0, 0, 0], ["Al", "8c", 0.1686, 0.1686, 0.1686], ["Al", "24g", 0.093, 0.093, 0.7165], ["Al", "24g", 0.1391, 0.1391, 0.4488]]}}, "values": {"formation_energy_eV_per_atom": 0.048, "energy_above_hull_meV_per_atom": 98, "cohesive_energy_eV_per_atom": 3.69, "band_gap_eV": 0.0, "states_at_fermi_level_per_eV_per_atom": 0.46, "unenhanced_sommerfeld_coefficient_mJ_per_K2_per_mol_of_atoms": 1.08, "density_g_per_cm3": 3.31, "volume_Å3_per_atom": 16.21, "magnetic_order": "none", "formation_energy_with_spin_orbit_eV_per_atom": 0.048, "band_gap_with_spin_orbit_eV": 0.0, "states_at_fermi_level_with_spin_orbit_per_eV_per_atom": 0.45, "dimensions_of_bonding": 3, "is_polar": false, "nearest_neighbours_Å": {"Al–Al": 2.57, "Ta–Al": 2.89}, "neighbours": {"Ta": "16 Al (4 at 2.89 and 12 at 3.06 Å)", "Al1": "15 Al (9 at 2.78 to 2.90 and 6 at 3.32 to 3.41 Å) and 1 Ta at 2.89 Å", "Al2": "11 Al (10 at 2.57 to 2.90 and 1 at 3.32 Å) and 1 Ta at 3.06 Å", "Al3": "12 Al at 2.69 to 2.98 Å"}, "lowest_mixture_of_other_formulas": [{"formula": "Al", "share_of_atoms": 0.862}, {"formula": "TaAl3", "space_group": "I4/mmm", "share_of_atoms": 0.138, "formation_energy_eV_per_atom": -0.369, "structure_is_from": "the Materials Project"}], "energy_above_that_mixture_meV_per_atom": 98}, "notes_on_the_results": {"notes": ["No lower state came from starting with parallel or opposed spins."]}, "run_times": {"relaxation_and_ground_state": ["The learned potential PET-MAD, first guess at the structure, which DFT may not use (29 atoms): 9 s on 4 vCPUs (Intel Xeon).", "r²SCAN single point, 4 runs (29 atoms): from 8 s (108 k-points, light settings) to 9 s (128 k-points, light settings) on 4 vCPUs (AMD EPYC), summing to 35 s.", "r²SCAN single point, 5 runs: from 4 s (29 atoms, 6×6×6 k-mesh) to 17 s (58 atoms, 64 k-points, spin-polarised, light settings) on 16 vCPUs, summing to 48 s.", "r²SCAN relaxation (29 atoms, 5×5×5 k-mesh, 4 steps): 5 s on 16 vCPUs (AMD EPYC).", "r²SCAN single point with band energies (29 atoms, 5×5×5 k-mesh, bands at 29 k-points): 14 s on 16 vCPUs (Intel Xeon).", "r²SCAN single point with density of states (29 atoms, 4×4×4 k-mesh, 8×8×8 k-mesh for the density of states): 5 s on 16 vCPUs (AMD EPYC).", "r²SCAN+SOC single point with density of states (29 atoms, 4×4×4 k-mesh, 8×8×8 k-mesh for the density of states): 15 s on 16 vCPUs (AMD EPYC).", "Together these used 26 vCPU-minutes."]}}